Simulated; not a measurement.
{"material": "amorphous SiO₂/largely crystalline HfO₂ with an oxide layer of 75% P and 25% Nb", "family": "dipole layers between amorphous silica and largely crystalline hafnia", "design": {"dopant": "Nb", "codopant": "P", "share": 75}, "added_cations_1e14_per_cm2": {"Nb": 1.81, "P": 5.44}, "method": "Learned potentials made this structure. NEP89 quenched the two films, and PET-MAD relaxed them, and then, with every mass set to 25 u, melted the middle of the stack at 5000 K, held it at 3200 K for 4.5 ps, cooled it to 1400 K in 9 ps and then to 100 K, and relaxed it. r²SCAN at 500 eV (PAW, Γ point, dipole correction) then relaxed it for up to 12 steps, towards 0.12 eV/Å. Atoms tagged 0 stayed where the potentials put them, and those tagged 2 moved as one body. The undoped stacks' and crystalline oxides' values were calculated beforehand in the DFT code, with the same PAW files. A threshold shift is the vacuum step of a blank, which is the same stack with a layer of HfO₂, less this stack's. Each film's order is measured by the strongest Bragg peak of its outermost 12 cations, which is 1 in a perfect crystal. With only that many atoms, even a glass has a sizeable peak by chance. They are mostly atoms that are held during the melt, so either film can be less ordered nearer the layer. A cell counts only if a chain of bonds to oxygen joins the silica to the hafnia. By our own rule, a bond is within 1.25 times the sum of two covalent radii, or 3.1 Å for Ag, Cd, Hg, Tl, Pb, Bi and Po. This test wasn't applied to the blank's cells, or to those of the check against measurements. In trials with P alone, no chain of bonds joined the silica to the hafnia in 3 of 16 cells. The shift of such a cell is that of two separate faces with the oxide between them, and not of a bonded gate stack.", "check_against_measurements": "This method missed its check: for six elements, differences between mean shifts were 0.32 V off, where 0.25 was allowed and predicting no change gives 0.44. That supports a large change's direction, and not its size. The other quantities are unchecked. No measured shift was compared for Nb. No measured shift was compared for P.", "limits": "There is no silicon channel, gate metal or fixed charge, and the layer was put at the interface by hand. The potentials have no explicit long-range electrostatics. PET-MAD's energies favour large dipoles more than r²SCAN's do, so it probably exaggerates differences between layers. The slab's free faces can set its gap. The melt's height is fixed by an assumed volume for each oxide, which the added thickness mostly repeats.", "zero_of_the_shifts": "The blank only adds HfO₂ to HfO₂, which should shift nothing, yet its vacuum step lies 0.26 ± 0.05 V from that of the stack with no layer, for an unknown cause. So the zero of these shifts is unsure by about that much, and those from the blank were mostly more negative than the measured ones.", "threshold_shift_of_all_cells_V": {"mean": -0.595, "standard_error": 0.086, "cells": 114, "mean_from_the_stack_with_no_layer": -0.318}, "r2SCAN": {"vacuum_step_hafnia_less_silica_eV": -3.307, "slab_gap_eV": 2.656, "highest_filled_state_shares": {"Si": 0.0, "O": 0.94, "Hf": 0.0, "P": 0.05, "Nb": 0.01}, "lowest_empty_state_shares": {"Si": 0.0, "O": 0.42, "Hf": 0.58, "P": 0.0, "Nb": 0.0}, "threshold_shift_V": 1.702, "largest_force_left_eV_per_angstrom": 0.117, "dopants": {"Nb": {"effective_coordination_number": 4.76, "oxygen_bond_angstrom": 1.935, "share_of_its_oxygens_on_Si": 0.2, "share_of_its_oxygens_on_Hf": 0.3}, "P": {"effective_coordination_number": 3.85, "oxygen_bond_angstrom": 1.536, "share_of_its_oxygens_on_Si": 0.09, "share_of_its_oxygens_on_Hf": 0.5}}, "strongest_Bragg_peak_of_the_outermost": {"Hf": 1.0, "Si": 0.43}, "fewest_bonds_to_cut_to_part_the_films": 6, "Si_O_Si_bridges": 44, "oxygens_on_one_Si": 8, "O_O_bonds": 0}, "structure_from_the_learned_potentials": {"cell_angstrom": [10.5, 10.5, 31.0], "elements": "Si Si O O Si O O Si O Si Si Si O O O O Si Si O O O O Si O O O O O Si O Si O O O O O Si O Si O Si O O O O O O O O O Si O Si Si Si Si O Si O O O O O Si Si O O O O O O Si O Hf O Hf O O O O O O O O O Hf O Hf Hf O O O O O O Hf Hf O Hf Hf O O O O O O Hf Hf O Hf Hf Hf O O Hf O Hf O O Hf O Hf O O Hf Hf O Hf O O O O O O Hf O O O O Hf O Hf O O O O P Nb O O O O O O O O O P O P O O P P Nb O O O O O O P", "tags": "0110000100011010001011010101101001010110101110000001011100011110110101012221211111212112122112121111211222211121222122222222121122211122112211111111111111111111111111111111", "positions_angstrom": [[4.136, 7.156, 6.634], [6.958, 9.038, 12.487], [8.128, 0.444, 16.385], [8.192, 3.64, 8.952], [0.783, 10.255, 6.286], [3.46, 0.611, 9.318], [5.888, 6.121, 8.852], [2.556, 6.493, 10.805], [10.328, 5.417, 8.23], [1.398, 2.364, 6.779], [1.23, 7.497, 6.205], [3.6, 5.032, 12.873], [7.36, 5.331, 13.929], [1.045, 3.868, 6.355], [2.395, 5.133, 9.931], [9.166, 0.664, 9.151], [3.33, 0.616, 7.71], [4.938, 7.411, 9.249], [2.412, 6.014, 12.345], [4.761, 0.127, 7.171], [4.512, 1.344, 13.863], [3.139, 3.676, 13.677], [5.347, 4.935, 7.83], [3.221, 0.336, 11.855], [4.253, 4.158, 8.739], [4.465, 5.94, 13.837], [7.31, 9.97, 7.387], [8.347, 5.62, 10.22], [8.696, 5.069, 13.078], [4.71, 5.647, 6.514], [8.757, 4.047, 10.394], [0.608, 2.029, 8.16], [0.932, 1.259, 5.65], [1.01, 0.826, 10.444], [3.703, 7.352, 8.192], [4.384, 4.506, 11.503], [5.804, 9.42, 7.455], [2.853, 2.67, 10.597], [6.444, 4.837, 15.117], [8.168, 1.87, 7.005], [10.413, 1.65, 9.58], [9.794, 10.191, 6.882], [8.046, 9.727, 13.557], [5.842, 10.194, 12.152], [1.215, 7.178, 10.286], [0.265, 6.257, 5.761], [1.03, 7.616, 7.834], [5.348, 8.243, 6.387], [2.071, 10.156, 7.304], [5.714, 8.797, 8.959], [7.937, 3.423, 7.378], [10.061, 3.03, 10.372], [8.584, 0.428, 7.629], [2.602, 1.083, 10.596], [3.542, 4.039, 10.177], [8.675, 7.06, 10.906], [6.418, 3.913, 7.202], [10.377, 4.962, 6.668], [2.784, 7.264, 5.777], [4.037, 7.249, 10.619], [7.696, 8.33, 11.211], [8.347, 3.912, 11.968], [5.771, 6.122, 15.926], [0.256, 6.779, 8.999], [4.4, 0.014, 12.909], [3.651, 2.621, 16.103], [2.973, 2.084, 7.081], [9.499, 7.618, 9.612], [0.846, 8.879, 5.434], [9.206, 6.454, 12.363], [8.918, 4.305, 6.424], [4.177, 2.762, 14.505], [3.59, 0.31, 25.502], [10.21, 7.308, 24.038], [6.076, 2.059, 23.738], [4.386, 3.745, 20.141], [6.073, 5.558, 23.745], [3.001, 5.36, 20.007], [8.828, 7.377, 15.056], [4.803, 4.09, 17.912], [4.187, 9.803, 18.037], [2.813, 7.75, 18.628], [0.824, 9.056, 23.746], [8.307, 2.587, 18.416], [0.822, 5.559, 23.751], [7.431, 9.502, 21.272], [0.518, 2.052, 19.897], [2.297, 2.059, 25.13], [4.725, 0.241, 19.797], [8.838, 3.807, 25.506], [8.799, 2.064, 23.542], [1.085, 8.908, 20.231], [0.718, 0.236, 22.131], [3.552, 2.066, 23.546], [5.788, 0.335, 21.96], [10.209, 3.808, 24.035], [1.496, 1.974, 21.546], [10.115, 6.278, 16.949], [6.825, 5.706, 21.691], [6.82, 2.158, 21.714], [6.074, 9.057, 23.743], [2.48, 7.23, 21.682], [5.415, 3.894, 21.963], [3.55, 9.056, 23.549], [3.588, 3.808, 25.504], [8.796, 5.557, 23.55], [2.296, 5.557, 25.135], [2.292, 9.378, 21.736], [3.999, 9.049, 20.68], [4.872, 7.714, 14.622], [2.295, 9.057, 25.133], [9.374, 3.059, 19.989], [8.838, 0.311, 25.496], [8.837, 7.308, 25.508], [7.544, 9.057, 25.131], [5.704, 5.439, 19.893], [10.212, 0.309, 24.029], [6.397, 3.807, 25.556], [3.547, 5.557, 23.548], [7.546, 2.059, 25.126], [3.587, 7.307, 25.503], [4.962, 0.309, 24.032], [6.399, 0.31, 25.556], [1.147, 3.807, 25.562], [1.925, 5.294, 21.762], [7.544, 5.557, 25.133], [9.782, 2.953, 16.237], [6.231, 5.695, 17.838], [1.149, 0.309, 25.556], [1.147, 7.31, 25.566], [6.396, 7.309, 25.558], [3.017, 0.732, 21.008], [5.678, 2.145, 20.08], [8.282, 1.094, 21.026], [4.959, 3.808, 24.031], [8.798, 9.054, 23.548], [0.314, 3.894, 21.854], [10.352, 7.241, 21.724], [0.824, 2.06, 23.743], [4.959, 7.306, 24.032], [5.143, 7.423, 18.292], [4.069, 7.082, 20.248], [6.417, 9.698, 19.686], [7.927, 3.929, 21.188], [9.978, 4.769, 18.974], [6.452, 8.752, 15.812], [3.888, 8.33, 17.734], [8.098, 9.265, 15.388], [6.303, 7.838, 13.285], [8.061, 6.311, 18.422], [3.7, 8.061, 16.28], [9.797, 4.409, 14.108], [5.114, 6.9, 21.97], [5.544, 3.592, 14.675], [10.285, 7.185, 19.206], [0.105, 1.987, 13.968], [3.986, 9.258, 13.791], [4.54, 2.616, 17.369], [7.544, 7.456, 21.465], [10.309, 8.14, 20.474], [0.943, 7.363, 15.113], [2.885, 3.506, 21.496], [9.698, 2.905, 14.646], [10.189, 7.524, 15.817], [7.924, 2.28, 16.618], [3.763, 2.052, 18.573], [5.868, 1.946, 17.064], [9.815, 8.86, 16.542], [9.178, 9.111, 20.343], [8.142, 2.564, 14.628], [7.2, 4.311, 16.517], [9.574, 6.091, 18.371]]}, "structure_after_r2SCAN": {"cell_angstrom": [10.5, 10.5, 31.0], "elements": "Si Si O O Si O O Si O Si Si Si O O O O Si Si O O O O Si O O O O O Si O Si O O O O O Si O Si O Si O O O O O O O O O Si O Si Si Si Si O Si O O O O O Si Si O O O O O O Si O Hf O Hf O O O O O O O O O Hf O Hf Hf O O O O O O Hf Hf O Hf Hf O O O O O O Hf Hf O Hf Hf Hf O O Hf O Hf O O Hf O Hf O O Hf Hf O Hf O O O O O O Hf O O O O Hf O Hf O O O O P Nb O O O O O O O O O P O P O O P P Nb O O O O O O P", "tags": "0110000100011010001011010101101001010110101110000001011100011110110101012221211111212112122112121111211222211121222122222222121122211122112211111111111111111111111111111111", "positions_angstrom": [[4.136, 7.156, 6.634], [7.035, 8.969, 12.554], [8.342, 0.312, 16.311], [8.192, 3.64, 8.952], [0.783, 10.255, 6.286], [3.46, 0.611, 9.318], [5.888, 6.121, 8.852], [2.58, 6.435, 10.835], [10.328, 5.417, 8.23], [1.398, 2.364, 6.779], [1.23, 7.497, 6.205], [3.696, 4.981, 12.901], [7.48, 5.268, 13.972], [1.045, 3.868, 6.355], [2.42, 5.048, 10.014], [9.166, 0.664, 9.151], [3.33, 0.616, 7.71], [4.938, 7.411, 9.249], [2.506, 5.974, 12.397], [4.761, 0.127, 7.171], [4.549, 1.25, 13.919], [3.265, 3.632, 13.748], [5.347, 4.935, 7.83], [3.282, 0.244, 11.868], [4.253, 4.158, 8.739], [4.581, 5.853, 13.89], [7.31, 9.97, 7.387], [8.384, 5.612, 10.219], [8.786, 5.038, 13.058], [4.71, 5.647, 6.514], [8.789, 4.032, 10.378], [0.608, 2.029, 8.16], [0.932, 1.259, 5.65], [1.043, 0.824, 10.462], [3.703, 7.352, 8.192], [4.469, 4.477, 11.526], [5.804, 9.42, 7.455], [2.962, 2.617, 10.688], [6.57, 4.734, 15.14], [8.168, 1.87, 7.005], [10.435, 1.627, 9.578], [9.794, 10.191, 6.882], [8.169, 9.586, 13.612], [5.907, 10.119, 12.254], [1.221, 7.086, 10.308], [0.265, 6.257, 5.761], [1.03, 7.616, 7.834], [5.348, 8.243, 6.387], [2.071, 10.156, 7.304], [5.714, 8.797, 8.959], [7.937, 3.423, 7.378], [10.081, 3.013, 10.367], [8.584, 0.428, 7.629], [2.644, 1.043, 10.629], [3.607, 3.989, 10.207], [8.713, 7.044, 10.907], [6.418, 3.913, 7.202], [10.377, 4.962, 6.668], [2.784, 7.264, 5.777], [4.039, 7.225, 10.622], [7.709, 8.283, 11.239], [8.38, 3.9, 11.957], [5.913, 5.99, 15.995], [0.256, 6.779, 8.999], [4.437, -0.077, 12.952], [3.836, 2.527, 16.187], [2.973, 2.084, 7.081], [9.52, 7.638, 9.627], [0.846, 8.879, 5.434], [9.267, 6.439, 12.36], [8.918, 4.305, 6.424], [4.288, 2.686, 14.55], [4.0, 0.099, 25.634], [10.619, 7.097, 24.17], [6.486, 1.847, 23.87], [4.688, 3.544, 20.226], [6.483, 5.346, 23.877], [3.319, 5.164, 20.146], [9.115, 7.235, 15.117], [5.051, 3.923, 18.004], [4.452, 9.616, 18.165], [3.118, 7.552, 18.792], [1.234, 8.845, 23.878], [8.62, 2.392, 18.318], [1.232, 5.348, 23.883], [7.742, 9.273, 21.329], [0.862, 1.922, 19.974], [2.706, 1.848, 25.262], [5.038, 0.047, 19.865], [9.248, 3.596, 25.639], [9.209, 1.852, 23.674], [1.456, 8.645, 20.376], [1.08, 0.035, 22.248], [3.962, 1.854, 23.678], [6.258, 0.129, 22.104], [10.619, 3.597, 24.167], [1.81, 1.789, 21.626], [10.261, 6.095, 17.108], [7.153, 5.496, 21.739], [7.151, 2.007, 21.807], [6.484, 8.846, 23.875], [2.852, 7.028, 21.844], [5.78, 3.695, 22.078], [3.96, 8.845, 23.681], [3.997, 3.596, 25.636], [9.206, 5.346, 23.682], [2.705, 5.346, 25.267], [2.665, 9.176, 21.863], [4.391, 8.856, 20.823], [4.979, 7.621, 14.673], [2.705, 8.845, 25.265], [9.586, 2.708, 19.97], [9.248, 0.099, 25.629], [9.246, 7.097, 25.64], [7.954, 8.845, 25.263], [5.979, 5.241, 19.984], [10.622, 0.097, 24.162], [6.807, 3.596, 25.688], [3.957, 5.346, 23.68], [7.956, 1.848, 25.259], [3.996, 7.096, 25.635], [5.372, 0.097, 24.164], [6.809, 0.099, 25.688], [1.557, 3.595, 25.694], [2.273, 5.084, 21.9], [7.954, 5.345, 25.265], [9.986, 2.902, 16.164], [6.455, 5.508, 17.87], [1.559, 0.098, 25.688], [1.556, 7.099, 25.698], [6.806, 7.097, 25.691], [3.366, 0.536, 21.119], [5.973, 1.937, 20.207], [8.66, 1.101, 20.96], [5.368, 3.596, 24.163], [9.208, 8.843, 23.68], [0.719, 3.68, 22.064], [10.708, 7.005, 21.86], [1.234, 1.849, 23.875], [5.369, 7.095, 24.164], [5.429, 7.251, 18.388], [4.404, 6.877, 20.369], [6.782, 9.566, 19.735], [8.241, 3.758, 21.216], [10.228, 4.602, 19.165], [6.616, 8.596, 15.882], [4.156, 8.138, 17.86], [8.264, 9.07, 15.431], [6.402, 7.75, 13.35], [8.256, 6.056, 18.595], [3.907, 7.908, 16.416], [9.921, 4.377, 14.053], [5.474, 6.686, 22.1], [5.694, 3.466, 14.7], [10.425, 7.065, 19.35], [0.391, 2.02, 13.902], [4.06, 9.155, 13.853], [4.77, 2.465, 17.419], [7.851, 7.267, 21.456], [10.644, 7.945, 20.641], [1.207, 7.3, 15.458], [3.243, 3.289, 21.623], [9.925, 2.874, 14.576], [10.378, 7.398, 16.032], [8.148, 2.144, 16.515], [4.053, 1.881, 18.658], [6.08, 1.796, 17.071], [9.884, 8.672, 16.774], [9.601, 9.029, 20.649], [8.386, 2.426, 14.561], [7.377, 4.176, 16.51], [9.777, 5.892, 18.545]]}, "notes_on_the_results": {"note": "This is one small cell. Its step scatters from cell to cell by 0.6 to 1.2 V, depending on the layer, so only the mean of many is a prediction. A state's shares are as the DFT code divides it among the atoms, and another division would give other shares. In 30 of the 114 cells in the mean, cutting 3 bonds or fewer would part the two films. The other 84 have a mean shift of −0.62 ± 0.10 V."}, "run_times": ["melt and quench of 2 cells with the learned potential PET-MAD, 64 runs (172 atoms): 2,128 to 6,033 s each on 4 vCPUs (AMD EPYC, Intel Xeon).", "r²SCAN relaxation, 127 runs (172 atoms): 105 to 955 s each on 16 vCPUs (AMD EPYC, Intel Xeon).", "HSE06 single point, 3 runs (172 atoms): 422 to 523 s each on 16 vCPUs (AMD EPYC, Intel Xeon)."]}